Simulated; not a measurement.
{"title": "The resistivity that dilute H adds to Mo3Al", "method": "Plane-wave PAW DFT in our DFT code, at 570 eV with a Fermi–Dirac smearing of 0.1 eV. In a small cell of 64 sites, r²SCAN relaxed each defect from one or more shaken starts with no symmetry, and the lowest end was searched for lower electronic and magnetic states in each functional but LAK, which is run without spin, and only where r²SCAN finds no moment. A moment that gains under 0.01 eV is dropped. That form, and up to two within 0.2 eV of it, were then relaxed with their symmetry held in a large cell of 216 sites at the crystal's own lattice, which chose between them. The resistivity is that of a lone defect in the infinite metal, to all orders in the large cell's self-consistent potential (on 3×3×3 k-points), and is averaged over its equivalent sites and orientations. One at.% is one defect for each 100 of the crystal's atoms. PBEsol, RPBE and LAK take the same structure, scaled to their own volume of the crystal. It's the cold, dilute limit, with no phonons, clusters or Kondo effect, and with no spin–orbit coupling unless that is named.", "our tests": "In our r²SCAN tests on about ten symmetric defects in six good metals, a denser mesh or a smearing of 0.04 eV changed the resistivity by at most 2%, and a cell of half the size by at most 4% (or 5% for one very weak scatterer). On 28 impurities' places, about twice as many fresh starts of the same kinds found nothing lower by more than about 0.01 eV, but other kinds of start often did. The functionals' spread is no bound on the error. Every guest between the sites also had a separate search, which began with it in a host atom's place. That found a lower form for about one in twelve, all in compounds, and their records give that form or tell of it. About half of all the guests between the sites also had a wider search in VASP, which led to a form lower than ours for about 4% of them, so some of the rest probably have one too. Where H, B, C, N, O, F, P, S, Cl or Ar stands for a host atom, it was also searched from farther off that site. That found a lower form or pair at about one site in five, as their records say. Other guests had that search only in a few roomy hosts. About 600 of the searched sites also had a wider search in VASP, which led to a still lower form or pair at about 4% of them, so some of the rest probably have one too.", "lab check": "This method passed its lab check on elemental metals. The main method differed from the measured residual resistivities of 67 solutes and vacancies, in 12 elemental metals, by 30% on average, where our limit for passing is 35%. The 6 vacancies were off by a factor of 1.6 on average (5 too high), and the 12 solutes in cobalt by a factor of 1.6 on average (11 too low). The worst was a magnetic solute, too low by a factor of 4.9 in r²SCAN, but within a quarter in three other functionals. The main method differed from 6 less certain values, among them Ru's only two, by a factor of 2.3 on average. We found no measurement for Rh, Ir or a compound.", "host": {"formula": "Mo3Al", "structure": "A15", "space group": "Pm-3n (223)", "a, b and c in r²SCAN, Å": [4.947, 4.947, 4.947]}, "defects": [{"defect": "H between the sites", "the added resistivity in the dilute limit, in µΩ·cm per at.%, as a mean over directions": {"r²SCAN": 1.33, "PBEsol": 1.25, "RPBE": 1.34, "LAK": 1.59}, "the methods' range, as % of their mean": 25, "that resistivity from the small cell, in r²SCAN": {"relaxed": 1.37}, "the relaxed defect, in r²SCAN": {"nearest atoms' distances from it, Å (and those of their sites in the perfect crystal)": ["3 Mo at 1.82 (1.77)", "1 Al at 1.95 (1.89)"], "largest move of a host atom, Å": 0.06, "swelling of the crystal at a fixed number of sites, Å³, from the stress": 2.8, "Bader charge, e": -0.68, "host atoms' median Bader charges, e": {"Al": 1.17, "Mo": -0.39}}, "search": {"starts": 5, "of which ended in this form": 2, "next lowest ends, in r²SCAN": [{"eV higher, in the large cell": 0.04, "nearest atoms": {"Mo": 4}, "shortest distance, Å": 1.82}, {"eV higher, in the large cell": 0.17, "nearest atoms": {"Mo": 3, "Al": 1}, "shortest distance, Å": 1.77}]}}, {"defect": "H bound to a vacancy on the Al site", "the added resistivity in the dilute limit, in µΩ·cm per at.%, as a mean over directions": {"r²SCAN": 5.0, "PBEsol": 4.49, "RPBE": 4.96, "LAK": 6.04}, "the methods' range, as % of their mean": 30, "that resistivity from the small cell, in r²SCAN": {"relaxed": 4.81, "with the host's atoms left on their sites": 4.74}, "the relaxed defect, in r²SCAN": {"nearest atoms' distances from it, Å (and those of their sites in the perfect crystal)": ["3 Mo at 1.95 (2.00)"], "largest move of a host atom, Å": 0.05, "distance from the site's middle, Å": 1.18, "swelling of the crystal at a fixed number of sites, Å³, from the stress": -4.8, "Bader charge, e": -0.4, "host atoms' median Bader charges, e": {"Al": 1.17, "Mo": -0.39}}, "search": {"starts": 6, "of which ended in this form": 2, "next lowest ends, in r²SCAN": [{"eV higher, in the large cell": 0.05, "nearest atoms": {"Mo": 3}, "shortest distance, Å": 1.92}, {"eV higher, in the small cell": 1.95, "nearest atoms": {"Mo": 4}, "shortest distance, Å": 1.85}]}}, {"defect": "H bound to a vacancy on the Mo site", "the added resistivity in the dilute limit, in µΩ·cm per at.%, as a mean over directions": {"r²SCAN": 45.6, "PBEsol": 48.0, "RPBE": 46.1, "LAK": 41.5}, "the methods' range, as % of their mean": 14, "that resistivity from the small cell, in r²SCAN": {"relaxed": 45.9, "with the host's atoms left on their sites": 48.8}, "the relaxed defect, in r²SCAN": {"nearest atoms' distances from it, Å (and those of their sites in the perfect crystal)": ["2 Mo at 1.89 (1.86)", "1 Mo at 1.95 (1.99)"], "largest move of a host atom, Å": 0.08, "distance from the site's middle, Å": 1.42, "swelling of the crystal at a fixed number of sites, Å³, from the stress": -2.5, "Bader charge, e": -0.45, "host atoms' median Bader charges, e": {"Al": 1.17, "Mo": -0.39}}, "search": {"starts": 6, "of which ended in this form": 6}}], "where it sits": {"about": "Each place's energy over the lowest one's, in eV, with any host atom that it replaces returned to the crystal. Vibrations are left out, and this doesn't say how much dissolves. The energies depend on the host's chemical potentials, and are given at the two outer bounds, where one of its own point defects costs nothing. A compound that forms a second phase first can stop an eV or more short of either. A functional is left out if those defects lack it, or if in it they would form by themselves. A place that is lowest at both bounds is lowest at any composition, and otherwise these don't settle it.", "at the bound that is rich in Mo": {"between the sites": {"r²SCAN": 0.0, "PBEsol": 0.0, "RPBE": 0.0}, "bound to a vacancy on the Al site": {"r²SCAN": 1.18, "PBEsol": 1.22, "RPBE": 1.16}, "bound to a vacancy on the Mo site": {"r²SCAN": 2.84, "PBEsol": 2.82, "RPBE": 2.54}}, "at the bound that is rich in Al": {"between the sites": {"r²SCAN": 0.0, "PBEsol": 0.0, "RPBE": 0.0}, "bound to a vacancy on the Al site": {"r²SCAN": 3.25, "PBEsol": 3.26, "RPBE": 3.05}, "bound to a vacancy on the Mo site": {"r²SCAN": 2.15, "PBEsol": 2.14, "RPBE": 1.91}}, "halfway between those": {"between the sites": {"r²SCAN": 0.0, "PBEsol": 0.0, "RPBE": 0.0}, "bound to a vacancy on the Al site": {"r²SCAN": 2.22, "PBEsol": 2.24, "RPBE": 2.1}, "bound to a vacancy on the Mo site": {"r²SCAN": 2.49, "PBEsol": 2.48, "RPBE": 2.22}}}, "series": ["The resistivity of H between the sites in conductors for wiring", "The resistivity of foreign atoms between the sites of Mo3Al", "The resistivity of H in place of an atom in conductors for wiring", "The resistivity of foreign atoms on the Al site of Mo3Al", "The resistivity of foreign atoms on the Mo site of Mo3Al"], "structures, in r²SCAN": {"crystal": {"primitive vectors, Å": [[4.9469, 0.0, 0.0], [0.0, 4.9469, 0.0], [0.0, 0.0, 4.9469]], "atoms, Å": ["Al 0 0 0", "Al 2.4735 2.4735 2.4735", "Mo 1.2367 0 2.4735", "Mo 3.7102 0 2.4735", "Mo 0 2.4735 1.2367", "Mo 0 2.4735 3.7102", "Mo 2.4735 3.7102 0", "Mo 2.4735 1.2367 0"], "supercell, in primitive vectors": [[3, 0, 0], [0, 3, 0], [0, 0, 3]]}, "H between the sites": {"place in the crystal, Å": [1.093, 1.093, 1.093], "nearest atoms, from there": ["H 0 0 0", "Mo 0.143 -1.125 1.421", "Mo -1.125 1.421 0.143", "Mo 1.421 0.143 -1.125", "Al -1.125 -1.125 -1.125", "Al 1.394 1.394 1.394", "Mo -1.1 1.393 -2.344", "Mo 1.393 -2.344 -1.1", "Mo -2.344 -1.1 1.393", "Mo 2.628 -1.1 1.384", "Mo -1.1 1.384 2.628", "Mo 1.384 2.628 -1.1", "Mo 0.141 -1.095 -3.572", "Mo -1.095 -3.572 0.141", "Mo -3.572 0.141 -1.095", "Al 1.38 1.385 -3.576", "Al 1.385 -3.576 1.38", "Al -3.576 1.38 1.385", "Mo 1.382 0.145 3.86", "Mo 0.145 3.86 1.382", "Mo 3.86 1.382 0.145", "Al -1.099 -1.093 3.868", "Al -1.093 3.868 -1.099", "Al 3.868 -1.099 -1.093", "Mo -1.092 -3.576 -2.333", "Mo -2.333 -1.092 -3.576", "Mo -3.576 -2.333 -1.092"]}, "H bound to a vacancy on the Al site": {"place in the crystal, Å": [0.0, 0.0, 0.0], "nearest atoms, from there": ["H 0.68 0.68 0.68", "Mo -0.003 -2.424 -1.224", "Mo -1.224 -0.003 -2.424", "Mo -2.424 -1.224 -0.003", "Mo 1.22 0.004 2.43", "Mo 0.004 2.43 1.22", "Mo 2.43 1.22 0.004", "Mo 1.222 -0.002 -2.434", "Mo -0.002 -2.434 1.222", "Mo -2.434 1.222 -0.002", "Mo -0.007 2.44 -1.237", "Mo 2.44 -1.237 -0.007", "Mo -1.237 -0.007 2.44", "Al 2.473 2.47 -2.464", "Al 2.47 -2.464 2.473", "Al -2.464 2.473 2.47", "Al 2.468 -2.473 -2.472", "Al -2.472 2.468 -2.473", "Al -2.473 -2.472 2.468", "Al -2.472 -2.472 -2.472", "Al 2.481 2.481 2.481"]}, "H bound to a vacancy on the Mo site": {"place in the crystal, Å": [1.237, 0.0, 2.473], "nearest atoms, from there": ["H 0.844 0 1.141", "Mo -2.393 0 0.001", "Mo 2.41 0 -0.023", "Al -1.183 0 -2.419", "Al -1.188 0 2.428", "Al 1.188 2.434 -0.01", "Al 1.188 -2.434 -0.01", "Mo -1.269 2.5 -1.227", "Mo -1.269 -2.5 -1.227", "Mo 1.264 1.259 2.493", "Mo 1.264 -1.259 2.493", "Mo 1.274 1.233 -2.502", "Mo 1.274 -1.233 -2.502", "Mo -1.276 2.513 1.239", "Mo -1.276 -2.513 1.239", "Al -3.717 2.46 0.001", "Al -3.717 -2.46 0.001", "Al 3.717 0 2.461", "Al 3.727 0 -2.47", "Mo -3.687 1.235 -2.477", "Mo -3.687 -1.235 -2.477"]}}, "run_times": ["r²SCAN relaxation of the perfect crystal in our DFT code (8 atoms): 12 s on 8 vCPUs (AMD EPYC).", "r²SCAN relaxations from several starts, without symmetry, in our DFT code, 3 runs (64 to 65 atoms): 1,656 to 2,529 s each on 16 vCPUs (AMD EPYC 9755, Intel Xeon 6975P-C).", "r²SCAN relaxation in our DFT code, 3 runs (216 to 217 atoms): 235 to 361 s each on 16 vCPUs (AMD EPYC, Intel Xeon).", "r²SCAN relaxation in our DFT code, in which at least one calculation stopped for want of memory, 3 runs: 251 to 606 s each on 16 vCPUs (AMD EPYC, Intel Xeon, Intel Xeon 6975P-C).", "r²SCAN relaxation in our DFT code, 3 runs (216 to 217 atoms): 21 to 56 s each on one H100.", "r²SCAN search for lower electronic states in our DFT code, 3 runs (64 to 65 atoms): 236 to 606 s each on 16 vCPUs (AMD EPYC, Intel Xeon, Intel Xeon 6975P-C).", "PBEsol stresses of the perfect crystal, for its volume, in our DFT code (8 atoms): 11 s on 8 vCPUs (AMD EPYC).", "PBEsol search for lower electronic states in our DFT code, 3 runs (64 to 65 atoms): 148 to 378 s each on 16 vCPUs (AMD EPYC, Intel Xeon 6975P-C).", "RPBE stresses of the perfect crystal, for its volume, in our DFT code (8 atoms): 11 s on 8 vCPUs (AMD EPYC).", "RPBE search for lower electronic states in our DFT code, 3 runs (64 to 65 atoms): 146 to 401 s each on 16 vCPUs (AMD EPYC, Intel Xeon 6975P-C).", "r²SCAN residual resistivity in our DFT code, 8 runs (64 to 217 atoms): 86 to 1,393 s each on 16 vCPUs (AMD EPYC, AMD EPYC 9755, Intel Xeon, Intel Xeon 6975P-C).", "PBEsol residual resistivity in our DFT code, 2 runs (216 to 217 atoms): 493 to 512 s each on 16 vCPUs (Intel Xeon).", "RPBE residual resistivity in our DFT code, 2 runs (216 to 217 atoms): 657 to 1,091 s each on 16 vCPUs (AMD EPYC 9755, Intel Xeon 6975P-C).", "LAK stresses of the perfect crystal, for its volume, in our DFT code (8 atoms): 19 s on 8 vCPUs (AMD EPYC).", "LAK residual resistivity in our DFT code, 2 runs (216 to 217 atoms): 756 to 1,111 s each on 16 vCPUs (Intel Xeon 6975P-C, Intel Xeon Platinum 8488C).", "r²SCAN single point on the perfect supercell in our DFT code, 2 runs (64 to 216 atoms): 9 to 62 s each on 16 vCPUs (AMD EPYC).", "PBEsol single point on the perfect supercell in our DFT code (216 atoms): 30 s on 16 vCPUs (AMD EPYC).", "RPBE single point on the perfect supercell in our DFT code (216 atoms): 44 s on 16 vCPUs (AMD EPYC).", "r²SCAN stresses of the perfect crystal, for its volume, in our DFT code (8 atoms): 13 s on 8 vCPUs (AMD EPYC).", "PBEsol residual resistivity in our DFT code, in which at least one calculation stopped for want of memory: 385 s on 16 vCPUs (AMD EPYC).", "PBEsol residual resistivity in our DFT code (216 atoms): 30 s on one H100.", "RPBE residual resistivity in our DFT code, in which at least one calculation stopped for want of memory: 657 s on 16 vCPUs (Intel Xeon 6975P-C).", "RPBE residual resistivity in our DFT code (216 atoms): 33 s on one H100.", "LAK residual resistivity in our DFT code, in which at least one calculation stopped for want of memory: 297 s on 16 vCPUs (AMD EPYC).", "LAK residual resistivity in our DFT code (216 atoms): 34 s on one H100."]}